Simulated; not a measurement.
{"formula": "BaCaCdSb2", "space_group": "Cmc2_1", "property": "second-order optical susceptibility", "method": {"name": "r²SCAN perturbation theory to third order, for the electrons at low frequency with the ions held, on the structure from r²SCAN+rVV10", "program": "The DFT code, with our own scripts for the figures over directions", "known_error": "In our tests on CdTe, ZnGeP₂, GaAs and ZnO, whose gaps in r²SCAN are under 1.5 eV, the largest entries were 1.2, 1.2, 1.35 and 3.2 times those measured with infrared light (ZnO's by Zu et al., arXiv:2304.14532), and a smaller entry was far rougher."}, "notes": ["The response has local fields but no excitons, and keeps r²SCAN's own gap, which is about 0.6 eV on its k-mesh, though a mesh can miss the band edges.", "d is half of χ⁽²⁾, in Voigt's notation with x, y and z along a, b and c. Symmetry, and Kleinman's at low frequency, gives the entries that aren't listed, and all change sign in the inverted crystal.", "A powder's d is Kurtz and Perry's root mean square over orientations, which ignores phase matching. The largest d is a size, without its sign.", "The values leave out spin–orbit coupling.", "The remaining notes are on the crystal's structure and ground state.", "Without spin–orbit coupling, a narrow gap in r²SCAN+rVV10 of a compound of Sb, Te, Hg or Tl can be too wide as well as too narrow.", "With spin–orbit coupling a gap in r²SCAN+rVV10 is usually too narrow, so it needn't be nearer the real one than the gap without."], "structure": {"cell": {"a": 4.733, "b": 18.704, "c": 7.415}, "sites": [["Ba", "4a", 0, 0.1978, 0], ["Ca", "4a", 0, 0.0206, 0.3007], ["Cd", "4a", 0, 0.406, 0.132], ["Sb", "4a", 0, 0.1663, 0.5169], ["Sb", "4a", 0, 0.4413, 0.5195]], "relaxed_in": "r²SCAN+rVV10", "starting_structure": "a calculated one from the Open Quantum Materials Database"}, "values": {"powder_d_pm_per_V": 16.1, "largest_d_with_pump_and_harmonic_polarised_alike_pm_per_V": 26.9, "light_polarised_for_that_d": "at θ = 56° from z and φ = 0° from x", "d_pm_per_V": {"d31": -24.2, "d32": -5.64, "d33": 5.5}, "refractive_indices_for_light_polarised": {"along a": 3.285, "along b": 3.268, "along c": 3.195}, "miller_ratio_pm_per_V": 0.018}, "ground_state": {"method": "r²SCAN+rVV10", "program": "dft", "energy_above_hull_meV_per_atom": 0, "magnetic_order": "none"}, "notes_on_the_results": {"notes": ["Miller's ratio is the powder's d over the cube of the mean linear susceptibility. The run bounds its own numerical error at 0.28 pm/V in an entry of d."]}, "run_times": {"this_property": ["r²SCAN DFPT Raman tensors and χ⁽²⁾ with their ground state (10 atoms, 75 k-points, 968-point k-mesh for the density and further k-points of its own for the field's response): 24 min on 16 vCPUs (Intel Xeon)."]}}